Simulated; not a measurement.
{"formula": "CsRbH2Cl4", "space_group": "I422", "property": "refractive index and optical absorption", "method": {"name": "r²SCAN+rVV10 by independent particles, moved to HSE06's gap, without excitons, local fields, phonons or spin–orbit coupling", "program": "dft", "known_error": "In our tests on 54 crystals with direct gaps over 1.2 eV, it missed the refractive index measured below the gap by 3% on average, while Abbe numbers were about a quarter too high, and absorption near the edge was often only half the measured."}, "notes": ["The onsets rest on HSE06's gap, which is too narrow in such halides, and leave out excitons, which lower a real edge and so take back part of that error. In our tests on five, that gap lay from 1.5 eV under the measured edge of absorption to 0.3 above it.", "The remaining notes are on the crystal's structure and ground state.", "The gap of a halide in r²SCAN+rVV10 is typically 25 to 35% too narrow, by our tests."], "structure": {"cell": {"a": 7.171, "c": 8.509}, "sites": [["Cs", "2a", 0, 0, 0], ["Rb", "2b", 0, 0, 0.5], ["H", "4d", 0, 0.5, 0.25], ["Cl", "8j", 0.1534, 0.6534, 0.25]], "relaxed_in": "r²SCAN+rVV10", "starting_structure": "a calculated one from the Open Quantum Materials Database"}, "values": {"refractive_index_at_long_wavelengths": 1.61, "electronic_permittivity": 2.6, "refractive_index_at_589_nm": 1.63, "refractive_index_at_589_nm_by_polarisation": {"across c": 1.66, "along c": 1.57}, "birefringence_at_long_wavelengths": 0.091, "birefringence_at_589_nm": 0.097, "abbe_number": 49, "onset_of_direct_absorption_at_1_per_μm_eV": 6.84, "onset_above_band_gap_eV": 0.04, "onset_of_direct_absorption_at_10_per_μm_eV": 7.67, "direct_absorption_at_589_nm_per_μm": 0, "efficiency_of_an_ideal_solar_cell_0.5_μm_thick_by_direct_absorption_percent": 0.0}, "ground_state": {"method": "r²SCAN+rVV10", "program": "dft", "energy_above_hull_meV_per_atom": 11, "magnetic_order": "none"}, "notes_on_the_results": {"notes": ["Every transition is moved up by 0.74 eV, which makes the least direct gap 6.80 eV, as in HSE06. That is also its band gap.", "The transition across r²SCAN+rVV10's least direct gap, at Γ, is allowed: its Kane energy 2|p|²/m is 3.81 eV, as a mean over polarisations (5.7 across c and 0.00 along c). That is summed over the 2 transitions within about 0.03 eV of the lowest.", "Some polarisation reaches 1 per μm at 6.83 eV, and at 7.25 eV all of them do, a spread of 0.42 eV. By axis, it is first reached at 6.83 eV across c and 7.25 eV along c.", "Up to 14 eV, the mean ε₂, smoothed by 0.1 eV, has peaks of 5.9 at 8.8 eV and 3.1 at 10.0 eV."]}, "run_times": {"this_property": ["HSE06 single point with band energies (8 atoms, 3×3×3 k-mesh, bands at 4 k-points): 10 s on 16 vCPUs (Intel Xeon).", "r²SCAN+rVV10 single point with independent-particle optics (8 atoms, 72 k-points, 36-point k-mesh for the optics, 67 bands, k·p interpolation between the k-points): 19 s on 4 vCPUs (AMD EPYC).", "r²SCAN+rVV10 single point with independent-particle optics (8 atoms, 72 k-points, 1 k-point for the optics, 25 empty bands): 18 s on 4 vCPUs (Intel Xeon).", "Together these used 5.1 vCPU-minutes."]}}